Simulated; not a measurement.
{"formula": "Sr3Co(CN)3", "space_group": "P6_3/m", "property": "point defect", "of": {"defect": "Si on N's site"}, "method": {"name": "HSE06 supercell at one k-point, with the atoms held where r²SCAN left them after a search in PBEsol, and corrected for its size", "program": "VASP 6.6.1, with our DFT code for the band gap and the permittivities, and pydefect 0.10.1 for the correction", "known_error": "Only two deep acceptors' levels were checked, which were 0.06 and 0.13 eV deeper than measured; it binds localised holes less deeply than our study in r²SCAN, by up to 2 eV in the widest gaps."}, "notes": ["Charges from +1 to −1 were calculated, in a supercell of 60 atoms whose images lie 10.2 Å apart. There, at one mean-value k-point, away from Γ, VASP relaxed eight defect structures with PBEsol, and then, with r²SCAN, the best at each charge that the defect held. A relaxation stops, often at its first step in the second functional, once it is predicted to gain under 4 meV more in the first or 8 meV in the second, and that gain is counted. One that runs out of steps may have up to 50 meV left. The size correction (after Kumagai and Oba) uses a static permittivity of 10.2 to 12.8 by axis.", "Only the nearest neighbours are listed, so longer bonds may be left out.", "HSE06 may make the gap of a non-magnetic compound of Co far too wide, as it does pyrite's by over 1 eV, so levels may lie nearer one edge or both than is given.", "The remaining notes are on the crystal's structure and ground state.", "The gap in r²SCAN is typically 20 to 30% too narrow, by our tests."], "values": {"host_band_gap_eV": 1.69, "stable_charges": [0, -1], "further_charges_may_be_stable": true, "transition_levels": [{"charges": "0/-1", "above_valence_band_eV": 0.71, "below_conduction_band_eV": 0.97}]}, "structure": {"cell": {"a": 8.68, "c": 5.389}, "sites": [["Sr", "6h", 0.372, 0.0655, 0.25], ["Co", "2c", "1/3", "2/3", 0.25], ["C", "6h", 0.1492, 0.6957, 0.25], ["N", "6h", 0.0236, 0.7248, 0.25]], "relaxed_in": "r²SCAN", "starting_structure": "a calculated one from the Materials Project"}, "ground_state": {"method": "r²SCAN", "program": "our DFT code", "energy_above_hull_meV_per_atom": 0, "magnetic_order": "none"}, "notes_on_the_results": {"notes": ["VASP then ran HSE06 on three of the defect's structures and on the perfect cell, with the atoms held. Those are the states that were stable in r²SCAN or might become so, and the hybrid hasn't tested any other charge. The valence-band top is the perfect cell's highest level, moved by r²SCAN's step from its k-point to the true top, and the gap of 1.7 eV is HSE06's by our DFT code.", "As the Fermi level rises through the gap, the defect's charge goes from 0 to −1. (0/−1) lies 0.71 eV above the valence-band top and 0.97 eV below the conduction-band bottom. No positive state was found to be stable in the gap (but no starting structure put a second hole into the first one's distortion).", "Counting from the valence-band top, the study from r²SCAN's energies, in the same gap, has (0/−1) at 0.81 eV. That study's energy at a charge of 0 isn't plain r²SCAN's, whose self-interaction tends to spread a carrier. The trapped hole's energy is taken from its orbital, as calculated in the same structure without that carrier.", "At a charge of −1, it has 1 C at 1.76 Å, where N had 1 C at 1.24 Å, and lies 1.0 Å off the site. At a charge of 0, with one unpaired electron and 37% of the atoms' spin on one Co, it has 1 C at 1.74 Å, where N had 1 C at 1.24 Å, and lies 1.0 Å off the site.", "With self-interaction taken out, the study in r²SCAN traps a hole 0.81 eV from the valence-band top, at a charge of 0. Methods can differ by half an eV or more on such a carrier, even on one structure."]}, "run_times": {"this_property": ["Our DFT code, r²SCAN single point (20 atoms, 45 k-points): 8 s on 4 vCPUs (Intel Xeon 6975P-C).", "Our DFT code, HSE06 single point with band energies (20 atoms, 45 k-points, bands at 1 k-point): 74 s on 16 vCPUs (AMD EPYC).", "Our DFT code, r²SCAN single point with band energies (20 atoms, 96 k-points, bands at 4 k-points): 18 s on 4 vCPUs (AMD EPYC).", "Our DFT code, r²SCAN DFPT Γ-point phonons, permittivity and Born charges with their ground state (20 atoms, 45 k-points, further k-points of its own for the field's response): 50 s on 16 vCPUs (AMD EPYC).", "pydefect, finite-size charge corrections, 24 runs: 2 to 5 s each on 4 vCPUs (AMD EPYC), summing to 77 s.", "Its runs, timed or not, include those on the perfect crystal, and the semilocal search for the defect's structures."]}}